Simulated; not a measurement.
{"formula": "Sr2Au3Al4Ge", "space_group": "P-4m2", "property": "plasma frequency and Fermi velocity", "method": {"name": "r²SCAN", "program": "The DFT code and BoltzTraP2 26.3.1", "known_error": "In our tests on 28 metals, its plasma frequencies missed the measured ones by 13% in the median and were mostly too high, most of all in the magnets Fe and FeSn, at 1.7 and 2.6 times the measured."}, "notes": ["BoltzTraP2 interpolated the bands from 654 irreducible k-points. The sums over the Fermi surface are at 300 K, without spin–orbit coupling. The plasma frequency is Drude's, unscreened. All electrons are taken to have one mean free path λ, which isn't calculated. Correlations that make electrons heavier are left out."], "structure": {"cell": {"a": 4.464, "c": 10.624}, "sites": [["Sr", "2g", 0, 0.5, 0.2479], ["Au", "1a", 0, 0, 0], ["Au", "2g", 0, 0.5, 0.6276], ["Al", "1c", 0.5, 0.5, 0.5], ["Al", "1d", 0, 0, 0.5], ["Al", "2g", 0, 0.5, 0.8675], ["Ge", "1b", 0.5, 0.5, 0]], "relaxed_in": "r²SCAN", "starting_structure": "a calculated one from the Alexandria database"}, "values": {"plasma_frequency_eV": 4.77, "rms_fermi_velocity_1e5_m_per_s": 6.66, "resistivity_times_mean_free_path_1e-16_ohm_m2": 15.0, "lowest_plasma_frequency_eV": 2.91, "highest_plasma_frequency_eV": 5.46, "resistivity_times_mean_free_path_along_best_axis_1e-16_ohm_m2": 11.6, "resistivity_times_mean_free_path_along_worst_axis_1e-16_ohm_m2": 36.5}, "ground_state": {"method": "r²SCAN", "program": "dft", "energy_above_hull_meV_per_atom": 37, "magnetic_order": "none"}, "notes_on_the_results": {"notes": ["The plasma frequency is 5.46 eV in the ab plane and 2.91 along c, with a root mean square of 4.77. On their own k-mesh, these sums have 0.41 states per eV and atom at the Fermi level.", "The resistivity times λ is 11.6 × 10⁻¹⁶ Ω m² in the ab plane and 36.5 along c, with a harmonic mean of 15.0."]}, "run_times": {"this_property": ["r²SCAN single point with band energies (10 atoms, 200 k-points, bands at 50 k-points): 25 s on 4 vCPUs (AMD EPYC).", "r²SCAN single point with band energies, 6 runs (10 atoms, 200 k-points): from 14 s (bands at 105 k-points) to 30 s (bands at 320 k-points) on 16 vCPUs (AMD EPYC), summing to 2.4 min.", "BoltzTraP2, band interpolation and Boltzmann transport, 4 runs (10 atoms, 5 bands): from 5 s (50 irreducible k-points) to 9 s (654 irreducible k-points) on 4 vCPUs (AMD EPYC), summing to 25 s.", "Together these used 42 vCPU-minutes."]}}